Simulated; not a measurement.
{"formula": "CoTa2F12", "space_group": "P-1", "property": "one free layer's structure and bands, and the energy to peel it off the crystal", "method": {"name": "r²SCAN+U+rVV10 (U = 2.3 eV on Co), with HSE06 for the gap that is marked so", "program": "dft", "known_error": "Layers with moments or a Hubbard U are all but untested against measurement, and in our tests of r²SCAN+rVV10 on others its exfoliation energies lay within the wide scatter of measurements for three crystals and 35% under the one measurement for a fourth, the gaps of 11 monolayers were on average a fifth narrower than tunnelling spectra give on a substrate (which itself narrows them), and the ionisation energies of three dichalcogenides were within 0.15 eV of the usual values on a substrate, so that with the narrow gaps their affinities came out 0.4 to 0.6 eV too large, while wide-gap BN's ionisation energy was 1.5 eV too small. Those tests were all without HSE06."}, "notes": ["Here k is in the reciprocal vectors of the layer's cell.", "The layer's gap and levels depend on the Hubbard U, and on the program: in our tests on three such layers, two programs' gaps differed by 0.03 to 0.5 eV.", "The layer's other figures leave out spin–orbit coupling.", "The free layer keeps the order of spins that it has within the crystal, and no other was tried.", "The shortest contact between the crystal's layers is F–F.", "The layer was relaxed with about 14 Å of vacuum between its images, keeping its symmetry, and wasn't tested for distortions or unstable vibrations. Its cell is converged to about 0.3% by its stress, with any steps made between relaxations in fixed cells.", "The space group and the ground state are the bulk crystal's, as are the sizes of the errors in the later notes, though their warnings about the method hold for the layer too.", "The remaining notes are on the crystal's structure and ground state.", "In our tests on five chlorides and bromides, the gap in r²SCAN with a U was up to 1.5 eV too narrow. We have tested no fluoride, whose gap may be several eV too narrow.", "r²SCAN+U+rVV10 can choose the wrong magnetic order, or give one to a crystal that really has none."], "caution": "Some of these results are doubtful; see the notes after them.", "structure": {"free_layer": {"layer_group_in_its_standard_setting": "p-1", "cell": {"a": 4.916, "b": 5.36, "gamma": 116.27}, "columns": ["element", "x", "y", "height_Å", "moment_within_its_sphere_μB"], "atoms": [["Co", 0.0, 0.0, 0.0, 2.65], ["Ta", 0.6676, 0.3714, -2.264, 0.0], ["Ta", 0.3324, 0.6286, 2.264, 0.0], ["F", 0.9126, 0.4886, -3.751, 0.0], ["F", 0.3631, 0.0704, -3.107, 0.0], ["F", 0.4791, 0.6017, -2.465, 0.0], ["F", 0.8806, 0.1574, -1.641, 0.02], ["F", 0.9603, 0.6678, -1.107, 0.02], ["F", 0.4353, 0.2258, -0.574, 0.02], ["F", 0.5647, 0.7742, 0.574, 0.02], ["F", 0.0397, 0.3322, 1.107, 0.02], ["F", 0.1194, 0.8426, 1.641, 0.02], ["F", 0.5209, 0.3983, 2.465, 0.0], ["F", 0.6369, 0.9296, 3.107, 0.0], ["F", 0.0874, 0.5114, 3.751, 0.0]], "relaxed_in": "r²SCAN+U+rVV10 (U = 2.3 eV on Co)"}, "bulk_crystal": {"cell": {"a": 4.928, "b": 5.356, "c": 8.701, "alpha": 74.64, "beta": 90.34, "gamma": 63.88}, "sites": [["Co", "1a", 0, 0, 0], ["Ta", "2i", 0.2627, 0.5161, 0.7289], ["F", "2i", 0.0299, 0.263, 0.4502], ["F", "2i", 0.0078, 0.7377, 0.8673], ["F", "2i", 0.0664, 0.2644, 0.8028], ["F", "2i", 0.4536, 0.7413, 0.0673], ["F", "2i", 0.4541, 0.7503, 0.7096], ["F", "2i", 0.463, 0.7359, 0.3708]], "relaxed_in": "r²SCAN+U+rVV10 (U = 2.3 eV on Co)", "starting_structure": "a guess, made by putting other elements into another crystal's structure, and relaxing or resizing it with learned potentials"}}, "values": {"exfoliation_energy_meV_per_Å2": 17.8, "exfoliation_energy_meV_per_atom": 28, "layer_band_gap_eV": 3.97, "layer_gap_is_direct": null, "layer_least_direct_gap_within_one_spin_eV": 4.02, "layer_least_direct_gap_at": "k = (0, 0.5)", "layer_band_gap_hse06_eV": 5.09, "layer_band_gap_with_spin_orbit_eV": 3.97, "layer_ionisation_energy_eV": 8.56, "layer_electron_affinity_eV": 4.58, "layer_magnetic_order": "ferromagnetic", "layer_net_moment_μB_per_formula_unit": 3.0, "layer_thickness_between_outermost_nuclei_Å": 7.5, "layer_strain_when_freed_percent": {"least": -0.4, "greatest": 0.1}, "layer_spacing_in_the_crystal_Å": 8.31, "shortest_contact_between_layers_Å": 2.78}, "ground_state": {"method": "r²SCAN+U+rVV10", "program": "dft", "energy_above_hull_meV_per_atom": 0, "magnetic_order": "ferromagnetic", "kind_of_order_is_decided_in_this_method": false}, "notes_on_the_results": {"notes": ["The layer's gap comes out indirect, with its valence top at k = (0, 0.5) and its conduction bottom at Γ, but by under 0.1 eV, too little for the method to settle.", "In HSE06, by the DFT code, at the same positions and without spin–orbit coupling, the layer's gap is 5.09 eV. The crystal's gap in HSE06 is 5.08 eV.", "In the DFT code's r²SCAN+U+rVV10, the layer's gap is 3.97 eV with spin–orbit coupling and 3.97 eV without. The run with the coupling was started with the spins along the layer's normal.", "Its electrons with a Hubbard U keep the orbitals that they fill in the crystal.", "The remaining notes are on the crystal's structure and ground state.", "The magnetic order is undecided, since the lowest states are too close to rank with confidence."]}, "run_times": {"this_property": ["r²SCAN+U+rVV10 single point, 9 runs (15 atoms, spin-polarised): from 11 s (100 k-points) to 22 s (25 k-points, cell with vacuum) on 16 vCPUs (AMD EPYC), summing to 2.4 min.", "r²SCAN+U+rVV10 relaxation in a fixed cell, 5 runs (15 atoms, 25 k-points, spin-polarised, cell with vacuum): from 22 s to 30 s (both of those: 5 steps) on 16 vCPUs (AMD EPYC), summing to 2.2 min.", "r²SCAN+U+rVV10 single point with band energies, 5 runs (15 atoms, spin-polarised, cell with vacuum): from 16 s (16 k-points, bands at 17 k-points) to 63 s (25 k-points, bands at 95 k-points) on 16 vCPUs (AMD EPYC), summing to 3.1 min.", "HSE06 single point with band energies (15 atoms, 16 k-points, bands at 2 k-points, spin-polarised, cell with vacuum): 50 s on 32 vCPUs (AMD EPYC).", "HSE06 single point (15 atoms, 32 k-points, spin-polarised): 49 s on 16 vCPUs (AMD EPYC).", "r²SCAN+U+rVV10+SOC single point with band energies (15 atoms, 16 k-points, bands at 17 k-points, cell with vacuum): 2.0 min on 16 vCPUs (AMD EPYC).", "Together these used 3.3 vCPU-hours."]}}